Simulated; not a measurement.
{"formula": "CaIrO3", "space_group": "Cmcm", "property": "the elastic constants, and the bulk, shear and Young's moduli, in a hybrid", "method": {"name": "small strains in a hybrid, starting from the crystal as relaxed in r²SCAN0", "program": "dft", "run_in": "r²SCAN0", "in_general": "The crystal is strained slightly along each independent direction, in the hybrid that relaxed it and its own magnetic order. Each cell's atoms are relaxed on a coarse k-mesh, and r²SCAN's change of stress on a fine one corrects for that, except in a magnetic or correlated insulator, or where a strain nearly closes r²SCAN's gap. The moduli are Hill's means at 0 K. The DFT code relaxes the crystal and each strained cell's atoms, and gives the stresses. Our own scripts combine them and fit the constants."}, "caution": "Some of these results are doubtful; see the notes after them.", "structure": {"cell": {"a": 3.145, "b": 9.804, "c": 7.207}, "sites": [["Ca", "4c", 0, 0.2482, 0.25], ["Ir", "4a", 0, 0, 0], ["O", "4c", 0, 0.922, 0.25], ["O", "8f", 0, 0.3752, 0.5493]], "relaxed_in": "r²SCAN0", "starting_structure": "a measured one from the Crystallography Open Database"}, "values": {"bulk_modulus_in_GPa": null, "shear_modulus_in_GPa": null, "Young's_modulus_in_GPa": null}, "notes_on_the_results": {"notes": ["There are no reliable elastic constants in r²SCAN0. A strained cell lies 0.6 meV per atom lower than it would if its stress were linear in the strain, so the stresses give no reliable elastic constants. That can happen where a strain lets an open shell's orbitals or spins settle into another state, or where the crystal is near an instability.", "A linear fit to the stresses all the same gives, in GPa, C₁₁ = 461, C₁₂ = 112, C₁₃ = 79.4, C₂₂ = 256, C₂₃ = 136, C₃₃ = 392, C₄₄ = 78.0, C₅₅ = 61.7, C₆₆ = −10.2 (atoms relaxed under strains of about 1%, x along a and y in the plane of a and b, averaged over magnetic domains). By those the crystal would be mechanically unstable. These numbers may be far off, and don't count as results."]}, "run_times": {"this_calculation": ["r²SCAN0 relaxation in a fixed cell for the elastic constants, 9 runs (20 atoms, 60 k-points, spin-polarised): from 72 s (2 steps) to 4.5 min (6 steps) on 16 vCPUs, summing to 25 min."]}}